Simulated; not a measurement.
{"material": "OsB₂ on GaP(001)", "family": "metallic compounds on III–V and II–VI semiconductors", "design": {"semiconductor": "GaP", "face": "(001)", "contact": "OsB2"}, "name": "OsB₂ on GaP(001)", "semiconductor": "GaP", "semiconductor_face": "(001)", "contact": "OsB2", "contact_structure": "relaxed from COD 1510804", "contact_space_group": "Pmmn", "spin": "none, so any magnetic order is left out", "terminating_element": null, "segregated_element": null, "method": "Periodic cells of alternating semiconductor and contact, each with two interfaces and its own orientation of the contact, which takes the strain. The learned potential PET-MAD chose each cell's endings and arrangement. Our DFT code then relaxed all but the semiconductor's middle in r²SCAN (PAW, 480 eV). A barrier joins r²SCAN's Fermi level to the bulk's HSE06 band edges through the electrostatic potential in that middle, with spin–orbit coupling in the valence edge. It and the interface energy are means of the cell's two interfaces. The interface energy is against the bulk semiconductor and the strained contact, whose strain energy is the learned potential's, at the chemical potentials given, which are in the middle of any range that is left free, and against the pure element for any added atoms. That with no reservoir has each cell at the potentials that favour it least, of those that the two crystals allow. A relaxation has settled once its forces are under 0.12 eV/Å and the next step promises under 0.03 eV, or once they are under 0.35 eV/Å and two steps have gained under 0.03 eV.", "check_against_measurements": {"summary": "This method failed its comparison with measurements on such contacts. Against 47 published barriers of cleanly laid contacts on III–V crystals, nearly all pure metals and two on an antimony-covered face, it was 0.30 eV off (root mean square), and 0.19 eV too low on average. The difference between two contacts on one crystal was 0.22 eV off, which is worse than the 0.17 eV of predicting none, though the difference between two semiconductors under one metal did beat that. These compounds, the ordered alloys and interface energies are unchecked. So these values are this method's, and aren't known to be a real contact's.", "properties": {}}, "notes": ["with one cell, the barrier is that of the arrangement found, and another search could give a different one", "every interface is clean and at 0 K; the search lets the outer 3 to 4 Å of each crystal mix, which for a reactive metal can take up most or all of the contact, as that may be only 11 Å thick", "the search is short and can miss the lowest arrangement, and the barriers have no image lowering or band bending", "the k-mesh is shifted to leave out the zone's centre, so states at a band's very edge aren't sampled; a negative barrier means that the Fermi level lies in the band, and its size is rough", "VASP supplied the band edges' small steps from the k-mesh to the true extrema, and the spin–orbit shift"], "caution": "Some of these results are doubtful; see the notes after them.", "electron_barrier_eV": 1.25, "hole_barrier_eV": 0.98, "hse06_band_gap_eV": 2.23, "interface_energy_J_per_m2": 1.77, "interface_energy_with_no_reservoir_J_per_m2": 2.08, "values_are": "means over the cells", "cells_without_a_result": 0, "barrier_standard_error_eV": 0.14, "barrier_standard_error_is": "from the 0.14 eV by which such a contact's cells usually scatter", "chemical_potentials_against_the_elements_eV": {"Ga": -0.53, "P": -0.53, "Os": -0.35, "B": -0.17}, "cells": [{"contact_face": "(110)", "contact_strains_percent": [0.3, -0.8], "area_angstrom2": 89.1, "formula": "B96Ga48Os49P54", "electron_barrier_eV": 1.25, "hole_barrier_eV": 0.98, "interface_energy_J_per_m2": 1.77, "rough_electron_barriers_at_the_semiconductors_upper_and_lower_faces_from_the_field_in_its_middle_eV": [1.39, 1.11], "k_mesh": [6, 2, 1], "largest_force_eV_per_angstrom": 0.082, "relaxation_settled": true, "thickest_mixed_layer_angstrom": 0.0, "contact_atoms": 145, "contact_atoms_over_3.6_angstrom_from_the_semiconductors": 97, "structure_from_the_learned_potential": {"lattice_angstrom": [[3.854, 3.854, 0.0], [-11.561, 11.561, 0.0], [3.998, -5.683, 38.578]], "species": ["Os", "Os", "Os", "Os", "Os", "Os", "Os", "Os", "B", "B", "B", "B", "B", "B", "B", "B", "B", "B", "B", "B", "B", "B", "B", "B", "Os", "Os", "Os", "Os", "Os", "Os", "Os", "Os", "B", "B", "B", "B", "B", "B", "B", "B", "P", "P", "P", "P", "P", "P", "Ga", "Ga", "Ga", "Ga", "Ga", "Ga", "P", "P", "P", "P", "P", "P", "Ga", "Ga", "Ga", "Ga", "Ga", "Ga", "P", "P", "P", "P", "P", "P", "Ga", "Ga", "Ga", "Ga", "Ga", "Ga", "P", "P", "P", "P", "P", "P", "Ga", "Ga", "Ga", "Ga", "Ga", "Ga", "P", "P", "P", "P", "P", "P", "Ga", "Ga", "Ga", "Ga", "Ga", "Ga", "P", "P", "P", "P", "P", "P", "Ga", "Ga", "Ga", "Ga", "Ga", "Ga", "P", "P", "P", "P", "P", "P", "Ga", "Ga", "Ga", "Ga", "Ga", "Ga", "P", "P", "P", "P", "P", "P", "Ga", "Ga", "Ga", "Ga", "Ga", "Ga", "P", "P", "P", "P", "P", "P", "Os", "B", "B", "B", "B", "B", "B", "B", "B", "Os", "Os", "Os", "Os", "Os", "Os", "Os", "Os", "B", "B", "B", "B", "B", "B", "B", "B", "B", "B", "B", "B", "B", "B", "B", "B", "Os", "Os", "Os", "Os", "Os", "Os", "Os", "Os", "B", "B", "B", "B", "B", "B", "B", "B", "B", "B", "B", "B", "B", "B", "B", "B", "Os", "Os", "Os", "Os", "Os", "Os", "Os", "Os", "B", "B", "B", "B", "B", "B", "B", "B", "B", "B", "B", "B", "B", "B", "B", "B", "Os", "Os", "Os", "Os", "Os", "Os", "Os", "Os", "B", "B", "B", "B", "B", "B", "B", "B", "B", "B", "B", "B", "B", "B", "B", "B"], "cartesian_positions_angstrom": [[-6.916, 11.596, -14.916], [-10.836, 11.658, -14.878], [-1.131, 5.836, -14.87], [-5.033, 5.917, -14.874], [-4.013, 8.713, -14.911], [-7.916, 8.79, -14.901], [1.795, 2.982, -14.792], [-2.126, 3.035, -14.766], [-0.333, 7.834, -14.417], [-8.844, 12.47, -14.401], [-5.934, 9.581, -14.432], [-6.116, 13.592, -14.413], [-3.217, 10.698, -14.428], [-3.059, 6.695, -14.391], [-0.149, 3.827, -14.308], [2.592, 4.938, -14.292], [-7.785, 11.938, -12.916], [-4.713, 5.002, -12.892], [-7.623, 7.884, -12.905], [-2.05, 6.099, -12.83], [-4.894, 9.046, -12.88], [0.925, 3.254, -12.768], [-1.786, 2.154, -12.775], [-10.493, 10.752, -12.762], [-5.747, 12.653, -12.579], [-9.724, 12.76, -12.536], [-0.038, 6.878, -12.472], [-2.888, 9.78, -12.485], [-6.853, 9.9, -12.481], [-1.034, 4.178, -12.386], [-3.986, 7.037, -12.437], [2.934, 4.047, -12.346], [-2.01, 7.757, -12.117], [-6.018, 7.923, -12.094], [0.95, 4.866, -11.898], [-8.854, 10.789, -11.948], [-0.205, 2.23, -11.835], [-4.846, 10.649, -11.931], [-7.732, 13.459, -11.847], [-3.187, 4.987, -11.813], [-0.04, 5.663, -10.37], [-7.754, 10.612, -10.206], [-0.114, 1.339, -10.184], [-3.759, 5.98, -10.263], [-3.867, 10.478, -10.219], [-7.647, 12.914, -9.993], [-5.759, 5.843, -8.99], [1.862, 5.685, -8.884], [-9.698, 13.296, -8.853], [-1.916, 5.842, -8.863], [-9.557, 9.655, -8.777], [-5.666, 9.702, -8.871], [-1.954, 3.835, -7.574], [1.84, 3.752, -7.542], [-1.897, 7.78, -7.546], [-5.745, 7.737, -7.543], [-5.702, 11.573, -7.431], [-9.675, 11.512, -7.368], [-7.64, 7.71, -6.106], [-7.681, 11.567, -6.102], [0.008, 7.724, -6.142], [-3.829, 7.722, -6.15], [-0.089, -0.016, -6.113], [-0.047, 3.838, -6.141], [-7.708, 9.634, -4.769], [-7.708, 13.488, -4.769], [-3.854, 5.781, -4.769], [-3.854, 9.634, -4.769], [0.0, 1.927, -4.769], [0.0, 5.781, -4.769], [-5.781, 5.781, -3.406], [-5.781, 9.634, -3.406], [1.927, 5.781, -3.406], [-1.927, 5.781, -3.406], [-9.634, 9.634, -3.406], [1.927, 1.927, -3.406], [-5.781, 7.708, -2.044], [-5.781, 11.561, -2.044], [-1.927, 3.854, -2.044], [-1.927, 7.708, -2.044], [-9.634, 11.561, -2.044], [1.927, 3.854, -2.044], [0.0, 7.708, -0.681], [-3.854, 7.708, -0.681], [0.0, 0.0, -0.681], [0.0, 3.854, -0.681], [-3.854, 11.561, -0.681], [-7.708, 11.561, -0.681], [-3.854, 5.781, 0.681], [-3.854, 9.634, 0.681], [0.0, 1.927, 0.681], [0.0, 5.781, 0.681], [-7.708, 9.634, 0.681], [-7.708, 13.488, 0.681], [1.927, 5.781, 2.044], [-1.927, 5.781, 2.044], [-9.634, 9.634, 2.044], [1.927, 1.927, 2.044], [-5.781, 5.781, 2.044], [-5.781, 9.634, 2.044], [-1.927, 3.854, 3.406], [-1.927, 7.708, 3.406], [-9.634, 11.561, 3.406], [1.927, 3.854, 3.406], [-5.781, 7.708, 3.406], [-5.781, 11.561, 3.406], [0.0, 0.0, 4.769], [0.0, 3.854, 4.769], [-3.854, 11.561, 4.769], [-7.708, 11.561, 4.769], [0.0, 7.708, 4.769], [-3.854, 7.708, 4.769], [0.011, 1.94, 6.105], [0.007, 5.796, 6.129], [-7.696, 9.635, 6.134], [-7.734, 13.48, 6.126], [-3.854, 5.761, 6.15], [-3.864, 9.624, 6.143], [-9.646, 9.643, 7.451], [-1.893, 1.962, 7.465], [-1.943, 9.546, 7.508], [-1.907, 5.776, 7.504], [-5.785, 9.647, 7.528], [1.897, 1.95, 7.514], [-5.796, 7.645, 8.809], [-9.754, 11.526, 8.82], [1.966, 3.941, 8.827], [-1.825, 3.864, 8.876], [-5.801, 11.611, 8.903], [-1.938, 7.631, 8.955], [-7.848, 11.998, 10.068], [-3.739, 3.815, 10.187], [-7.661, 7.737, 10.244], [-3.952, 7.577, 10.272], [0.113, 3.902, 10.264], [3.753, 3.775, 10.389], [-4.221, 9.595, 11.517], [0.673, 1.981, 11.524], [0.293, 5.858, 11.631], [-4.192, 5.554, 11.644], [-6.458, 9.363, 11.763], [-9.778, 9.848, 11.922], [-8.324, 13.41, 11.992], [-1.443, 8.734, 13.169], [1.448, 5.71, 13.192], [-7.019, 10.39, 13.324], [1.589, 1.716, 13.38], [-7.238, 14.452, 13.456], [-1.281, 4.58, 13.475], [-4.184, 7.505, 13.576], [-4.33, 11.534, 13.621], [-3.473, 9.504, 13.835], [-9.104, 11.267, 13.857], [-0.42, 2.612, 13.821], [-0.586, 6.534, 13.824], [-6.278, 12.408, 13.938], [-3.305, 5.533, 13.888], [-6.201, 8.375, 13.967], [2.348, 3.715, 13.988], [-2.508, 7.543, 14.171], [-2.408, 3.438, 14.206], [0.362, 4.62, 14.253], [-5.302, 6.352, 14.308], [0.517, 0.602, 14.314], [-8.123, 9.32, 14.373], [-5.494, 10.436, 14.38], [-8.37, 13.319, 14.369], [-1.367, 2.919, 15.779], [-0.234, 5.655, 15.779], [-9.991, 11.607, 15.831], [-3.1, 8.542, 15.815], [-4.227, 5.813, 15.826], [2.672, 2.787, 15.86], [-7.108, 8.723, 15.908], [-5.97, 11.452, 15.912], [-3.296, 3.773, 16.25], [0.609, 3.707, 16.256], [-8.015, 12.39, 16.313], [-2.235, 6.622, 16.284], [-6.18, 6.658, 16.303], [-9.034, 9.59, 16.376], [-5.122, 9.518, 16.377], [-0.362, 0.923, 16.331], [-4.343, 11.49, 16.858], [-7.24, 14.383, 16.81], [1.409, 5.685, 16.752], [-1.473, 8.58, 16.788], [-7.069, 10.364, 16.861], [1.596, 1.689, 16.811], [-1.318, 4.554, 16.752], [-4.187, 7.453, 16.784], [-4.912, 12.523, 18.342], [3.747, 3.844, 18.287], [0.838, 6.715, 18.24], [-2.042, 9.61, 18.285], [-6.029, 9.785, 18.339], [-8.932, 12.667, 18.298], [-0.284, 3.982, 18.243], [-3.162, 6.88, 18.267], [-4.054, 10.581, 18.838], [-6.963, 13.454, 18.775], [1.687, 4.765, 18.715], [-1.187, 7.665, 18.763], [-7.968, 10.645, 18.839], [0.689, 1.965, 18.792], [-2.225, 4.836, 18.724], [-5.106, 7.726, 18.759], [-7.123, 8.696, 19.325], [-10.028, 11.577, 19.276], [-1.377, 2.893, 19.225], [-4.258, 5.787, 19.252], [-6.0, 11.434, 19.326], [2.658, 2.75, 19.271], [-0.247, 5.622, 19.227], [-3.13, 8.517, 19.262], [-7.693, 9.729, 20.815], [0.966, 1.046, 20.756], [-1.943, 3.926, 20.712], [-4.832, 6.819, 20.747], [-4.964, 10.854, 20.812], [-7.864, 13.728, 20.762], [0.795, 5.044, 20.713], [-2.097, 7.94, 20.739], [-6.842, 7.79, 21.318], [-9.746, 10.657, 21.242], [-1.087, 1.977, 21.193], [-3.978, 4.871, 21.229], [-6.897, 11.711, 21.322], [1.758, 3.023, 21.26], [-1.147, 5.899, 21.211], [-4.042, 8.79, 21.235], [-6.056, 9.764, 21.797], [-8.959, 12.635, 21.746], [-0.3, 3.956, 21.693], [-3.192, 6.846, 21.717], [-4.93, 12.493, 21.808], [3.728, 3.808, 21.728], [0.831, 6.686, 21.696], [-2.067, 9.58, 21.734], [-6.622, 10.792, 23.294], [2.034, 2.1, 23.222], [-0.863, 4.987, 23.186], [-3.76, 7.875, 23.215], [-7.749, 8.062, 23.299], [-10.65, 10.936, 23.221], [-1.988, 2.26, 23.18], [-4.889, 5.142, 23.206]]}, "structure_relaxed_in_r2scan": {"lattice_angstrom": [[3.854, 3.854, 0.0], [-11.561, 11.561, 0.0], [3.988, -5.704, 38.561]], "species": ["Os", "Os", "Os", "Os", "Os", "Os", "Os", "Os", "B", "B", "B", "B", "B", "B", "B", "B", "B", "B", "B", "B", "B", "B", "B", "B", "Os", "Os", "Os", "Os", "Os", "Os", "Os", "Os", "B", "B", "B", "B", "B", "B", "B", "B", "P", "P", "P", "P", "P", "P", "Ga", "Ga", "Ga", "Ga", "Ga", "Ga", "P", "P", "P", "P", "P", "P", "Ga", "Ga", "Ga", "Ga", "Ga", "Ga", "P", "P", "P", "P", "P", "P", "Ga", "Ga", "Ga", "Ga", "Ga", "Ga", "P", "P", "P", "P", "P", "P", "Ga", "Ga", "Ga", "Ga", "Ga", "Ga", "P", "P", "P", "P", "P", "P", "Ga", "Ga", "Ga", "Ga", "Ga", "Ga", "P", "P", "P", "P", "P", "P", "Ga", "Ga", "Ga", "Ga", "Ga", "Ga", "P", "P", "P", "P", "P", "P", "Ga", "Ga", "Ga", "Ga", "Ga", "Ga", "P", "P", "P", "P", "P", "P", "Ga", "Ga", "Ga", "Ga", "Ga", "Ga", "P", "P", "P", "P", "P", "P", "Os", "B", "B", "B", "B", "B", "B", "B", "B", "Os", "Os", "Os", "Os", "Os", "Os", "Os", "Os", "B", "B", "B", "B", "B", "B", "B", "B", "B", "B", "B", "B", "B", "B", "B", "B", "Os", "Os", "Os", "Os", "Os", "Os", "Os", "Os", "B", "B", "B", "B", "B", "B", "B", "B", "B", "B", "B", "B", "B", "B", "B", "B", "Os", "Os", "Os", "Os", "Os", "Os", "Os", "Os", "B", "B", "B", "B", "B", "B", "B", "B", "B", "B", "B", "B", "B", "B", "B", "B", "Os", "Os", "Os", "Os", "Os", "Os", "Os", "Os", "B", "B", "B", "B", "B", "B", "B", "B", "B", "B", "B", "B", "B", "B", "B", "B"], "cartesian_positions_angstrom": [[-6.95, 11.594, -14.972], [-10.862, 11.653, -14.942], [-1.142, 5.85, -14.871], [-5.044, 5.926, -14.866], [-4.036, 8.728, -14.911], [-7.935, 8.806, -14.908], [1.789, 2.986, -14.807], [-2.148, 3.034, -14.773], [-0.338, 7.852, -14.399], [-8.874, 12.466, -14.427], [-5.954, 9.595, -14.424], [-6.14, 13.591, -14.436], [-3.235, 10.717, -14.436], [-3.069, 6.709, -14.393], [-0.158, 3.83, -14.324], [2.59, 4.941, -14.303], [-7.819, 11.911, -12.934], [-4.729, 4.998, -12.856], [-7.666, 7.881, -12.893], [-2.068, 6.092, -12.809], [-4.942, 9.041, -12.844], [0.905, 3.244, -12.764], [-1.818, 2.143, -12.758], [-10.539, 10.73, -12.754], [-5.8, 12.641, -12.617], [-9.772, 12.723, -12.553], [-0.064, 6.876, -12.457], [-2.936, 9.768, -12.505], [-6.894, 9.885, -12.44], [-1.065, 4.163, -12.404], [-4.008, 7.049, -12.428], [2.903, 4.025, -12.351], [-2.044, 7.764, -12.137], [-6.056, 7.908, -12.072], [0.933, 4.847, -11.915], [-8.893, 10.771, -12.003], [-0.228, 2.216, -11.869], [-4.889, 10.656, -11.929], [-7.781, 13.418, -11.87], [-3.206, 4.989, -11.812], [-0.04, 5.611, -10.371], [-7.723, 10.545, -10.173], [-0.086, 1.313, -10.222], [-3.75, 5.986, -10.259], [-3.836, 10.478, -10.225], [-7.648, 12.86, -10.01], [-5.752, 5.852, -8.973], [1.883, 5.679, -8.899], [-9.685, 13.312, -8.851], [-1.907, 5.83, -8.86], [-9.559, 9.665, -8.793], [-5.691, 9.739, -8.9], [-1.944, 3.829, -7.572], [1.862, 3.758, -7.532], [-1.887, 7.775, -7.542], [-5.736, 7.762, -7.552], [-5.686, 11.591, -7.428], [-9.676, 11.517, -7.37], [-7.626, 7.712, -6.111], [-7.675, 11.564, -6.112], [0.016, 7.722, -6.145], [-3.829, 7.721, -6.155], [-0.076, -0.016, -6.11], [-0.035, 3.838, -6.147], [-7.708, 9.634, -4.769], [-7.708, 13.488, -4.769], [-3.854, 5.781, -4.769], [-3.854, 9.634, -4.769], [0.0, 1.927, -4.769], [0.0, 5.781, -4.769], [-5.781, 5.781, -3.406], [-5.781, 9.634, -3.406], [1.927, 5.781, -3.406], [-1.927, 5.781, -3.406], [-9.634, 9.634, -3.406], [1.927, 1.927, -3.406], [-5.781, 7.708, -2.044], [-5.781, 11.561, -2.044], [-1.927, 3.854, -2.044], [-1.927, 7.708, -2.044], [-9.634, 11.561, -2.044], [1.927, 3.854, -2.044], [0.0, 7.708, -0.681], [-3.854, 7.708, -0.681], [0.0, 0.0, -0.681], [0.0, 3.854, -0.681], [-3.854, 11.561, -0.681], [-7.708, 11.561, -0.681], [-3.854, 5.781, 0.681], [-3.854, 9.634, 0.681], [0.0, 1.927, 0.681], [0.0, 5.781, 0.681], [-7.708, 9.634, 0.681], [-7.708, 13.488, 0.681], [1.927, 5.781, 2.044], [-1.927, 5.781, 2.044], [-9.634, 9.634, 2.044], [1.927, 1.927, 2.044], [-5.781, 5.781, 2.044], [-5.781, 9.634, 2.044], [-1.927, 3.854, 3.406], [-1.927, 7.708, 3.406], [-9.634, 11.561, 3.406], [1.927, 3.854, 3.406], [-5.781, 7.708, 3.406], [-5.781, 11.561, 3.406], [0.0, 0.0, 4.769], [0.0, 3.854, 4.769], [-3.854, 11.561, 4.769], [-7.708, 11.561, 4.769], [0.0, 7.708, 4.769], [-3.854, 7.708, 4.769], [0.021, 1.943, 6.11], [0.012, 5.796, 6.126], [-7.69, 9.636, 6.139], [-7.724, 13.482, 6.13], [-3.844, 5.762, 6.144], [-3.858, 9.627, 6.141], [-9.636, 9.649, 7.466], [-1.892, 1.969, 7.464], [-1.931, 9.547, 7.498], [-1.901, 5.772, 7.503], [-5.773, 9.658, 7.532], [1.912, 1.954, 7.526], [-5.762, 7.646, 8.797], [-9.731, 11.536, 8.826], [1.969, 3.954, 8.828], [-1.822, 3.863, 8.879], [-5.782, 11.617, 8.926], [-1.923, 7.637, 8.94], [-7.831, 11.995, 10.112], [-3.74, 3.811, 10.194], [-7.619, 7.717, 10.226], [-3.925, 7.568, 10.271], [0.116, 3.898, 10.278], [3.775, 3.819, 10.375], [-4.215, 9.592, 11.521], [0.716, 1.991, 11.5], [0.275, 5.848, 11.644], [-4.185, 5.557, 11.638], [-6.452, 9.344, 11.769], [-9.818, 9.866, 11.942], [-8.321, 13.459, 11.987], [-1.441, 8.742, 13.15], [1.458, 5.713, 13.173], [-7.027, 10.402, 13.316], [1.59, 1.758, 13.367], [-7.238, 14.468, 13.452], [-1.261, 4.582, 13.446], [-4.181, 7.525, 13.621], [-4.332, 11.527, 13.635], [-3.465, 9.501, 13.819], [-9.109, 11.286, 13.865], [-0.434, 2.626, 13.784], [-0.58, 6.54, 13.847], [-6.286, 12.372, 13.96], [-3.297, 5.543, 13.887], [-6.214, 8.389, 13.984], [2.368, 3.719, 14.053], [-2.479, 7.558, 14.11], [-2.394, 3.437, 14.185], [0.379, 4.611, 14.228], [-5.301, 6.352, 14.262], [0.51, 0.634, 14.323], [-8.142, 9.348, 14.349], [-5.49, 10.419, 14.379], [-8.361, 13.31, 14.336], [-1.36, 2.904, 15.774], [-0.225, 5.64, 15.785], [-9.986, 11.609, 15.854], [-3.108, 8.533, 15.814], [-4.24, 5.796, 15.811], [2.684, 2.773, 15.884], [-7.121, 8.727, 15.913], [-5.978, 11.442, 15.917], [-3.285, 3.772, 16.272], [0.616, 3.694, 16.271], [-8.005, 12.386, 16.357], [-2.246, 6.611, 16.27], [-6.189, 6.646, 16.273], [-9.035, 9.591, 16.392], [-5.132, 9.515, 16.409], [-0.346, 0.919, 16.388], [-4.352, 11.486, 16.855], [-7.229, 14.38, 16.826], [1.421, 5.683, 16.75], [-1.476, 8.574, 16.768], [-7.072, 10.358, 16.864], [1.608, 1.68, 16.832], [-1.312, 4.545, 16.749], [-4.189, 7.438, 16.77], [-4.925, 12.504, 18.349], [3.748, 3.833, 18.313], [0.838, 6.698, 18.243], [-2.057, 9.586, 18.269], [-6.051, 9.771, 18.352], [-8.941, 12.665, 18.325], [-0.297, 3.976, 18.257], [-3.185, 6.864, 18.254], [-4.068, 10.57, 18.833], [-6.964, 13.455, 18.802], [1.685, 4.758, 18.725], [-1.2, 7.645, 18.74], [-7.986, 10.632, 18.835], [0.688, 1.966, 18.812], [-2.232, 4.829, 18.726], [-5.128, 7.707, 18.738], [-7.139, 8.69, 19.313], [-10.028, 11.583, 19.284], [-1.378, 2.895, 19.225], [-4.272, 5.776, 19.223], [-6.008, 11.422, 19.314], [2.662, 2.745, 19.276], [-0.245, 5.612, 19.219], [-3.138, 8.5, 19.231], [-7.713, 9.707, 20.809], [0.955, 1.039, 20.766], [-1.952, 3.914, 20.71], [-4.85, 6.793, 20.724], [-4.988, 10.841, 20.8], [-7.881, 13.729, 20.773], [0.777, 5.042, 20.718], [-2.127, 7.924, 20.714], [-6.855, 7.778, 21.302], [-9.756, 10.659, 21.244], [-1.098, 1.973, 21.195], [-4.004, 4.851, 21.188], [-6.918, 11.698, 21.302], [1.746, 3.023, 21.258], [-1.161, 5.898, 21.2], [-4.071, 8.763, 21.192], [-6.071, 9.757, 21.767], [-8.966, 12.64, 21.734], [-0.31, 3.959, 21.686], [-3.208, 6.832, 21.675], [-4.943, 12.483, 21.788], [3.726, 3.808, 21.722], [0.825, 6.683, 21.677], [-2.085, 9.563, 21.687], [-6.64, 10.77, 23.27], [2.015, 2.088, 23.217], [-0.891, 4.969, 23.176], [-3.794, 7.854, 23.184], [-7.783, 8.045, 23.276], [-10.674, 10.929, 23.218], [-2.015, 2.255, 23.173], [-4.925, 5.125, 23.166]]}}], "notes_on_the_results": {"notes": ["in cell 1 the two interfaces together are rich in the semiconductor's anions, as the search could choose among a face's endings and add atoms; a real contact with fewer to draw on could have another barrier", "the search could add or remove atoms at the chemical potentials given, as if from a reservoir, and the interface energy includes what that gained; had the two crystals been their only source, with pure elements left over, the same cells would give 2.08 J/m², or less if those elements reacted in turn"]}, "run_times": ["structure search with the learned potential PET-MAD, 7 runs (132 to 256 atoms): 721 to 1,122 s each on 16 vCPUs (AMD EPYC, Intel Xeon).", "r²SCAN relaxation in our DFT code (247 atoms): 509 s on 16 vCPUs (Intel Xeon).", "r²SCAN single point in our DFT code (247 atoms): 333 s on 60 vCPUs (AMD EPYC)."]}